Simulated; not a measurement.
{"formula": "Ti2V2Ni", "space_group": "I4/mmm", "property": "plasma frequency and Fermi velocity", "method": {"name": "r²SCAN", "program": "The DFT code and BoltzTraP2 26.3.1", "known_error": "In our tests on 28 metals, its plasma frequencies missed the measured ones by 13% in the median and were mostly too high, most of all in the magnets Fe and FeSn, at 1.7 and 2.6 times the measured."}, "notes": ["BoltzTraP2 interpolated the bands from 654 irreducible k-points. The sums over the Fermi surface are at 300 K, without spin–orbit coupling, averaged over magnetic domains. The plasma frequency is Drude's, unscreened. All electrons are taken to have one mean free path λ, which isn't calculated. Correlations that make electrons heavier are left out.", "These are the figures of the magnetic order that is given, and can change much with that order."], "caution": "The crystal's structure or ground state is in some doubt; see the notes after the results.", "values": {"plasma_frequency_eV": 3.21, "rms_fermi_velocity_1e5_m_per_s": 2.28, "resistivity_times_mean_free_path_1e-16_ohm_m2": 12.1, "lowest_plasma_frequency_eV": 2.55, "highest_plasma_frequency_eV": 3.49, "resistivity_times_mean_free_path_along_best_axis_1e-16_ohm_m2": 10.0, "resistivity_times_mean_free_path_along_worst_axis_1e-16_ohm_m2": 20.2}, "structure": {"cell": {"a": 3.049, "c": 15.095}, "sites": [["Ti", "4e", 0, 0, 0.4016], ["V", "4e", 0, 0, 0.2044], ["Ni", "2a", 0, 0, 0]], "relaxed_in": "r²SCAN", "starting_structure": "a calculated one from the Alexandria database"}, "ground_state": {"method": "r²SCAN", "program": "dft", "energy_above_hull_meV_per_atom": 0, "magnetic_order": "antiferromagnetic", "kind_of_order_is_decided_in_this_method": false}, "notes_on_the_results": {"notes": ["The plasma frequency is 3.49 eV in the ab plane and 2.55 along c, with a root mean square of 3.21. On their own k-mesh, these sums have 1.06 states per eV and atom at the Fermi level.", "The resistivity times λ is 10.0 × 10⁻¹⁶ Ω m² in the ab plane and 20.2 along c, with a harmonic mean of 12.1.", "The remaining notes are on the crystal's structure and ground state.", "The magnetic order is undecided, since the lowest states are too close to rank with confidence. DFT often gives a metal weak moments that the real one lacks, so this one's may not be real.", "In its magnetic order, a distortion strains the crystal by up to 1.0%, which is averaged out in the structure that is given."]}, "run_times": {"this_property": ["r²SCAN single point with band energies, 6 runs (10 atoms, 800 k-points, spin-polarised): from 35 s (bands at 264 k-points) to 54 s (bands at 320 k-points) on 16 vCPUs (AMD EPYC), summing to 4.5 min.", "BoltzTraP2, band interpolation and Boltzmann transport, 3 runs (10 atoms, 16 bands): from 6 s (112 irreducible k-points) to 8 s (654 irreducible k-points) on 4 vCPUs (Intel Xeon), summing to 20 s.", "Together these used 73 vCPU-minutes."]}}